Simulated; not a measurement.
{"formula": "Y2CuZn3", "space_group": "Pmm2", "property": "electric field gradients and quadrupole couplings", "method": {"name": "r²SCAN", "program": "dft", "known_error": "In our tests on 74 crystals, 83 quadrupole couplings of various elements lay typically 10% from the measured ones, and within 25% four times in five, though small ones can be far off."}, "notes": ["The gradients are for atoms at rest. Vzz is the tensor's principal value of largest size. A coupling is the size of eQVzz/h, for the isotope's tabulated quadrupole moment Q (Stone, IAEA, INDC(NDS)-0833, 2021). A site's number counts its element's sites in the structure's order."], "caution": "Some of these results are doubtful; see the notes after them.", "values": {"sites": {"Y1": {"Vzz_1e21_V_per_m2": -3.52, "asymmetry": 0.02}, "Y2": {"Vzz_1e21_V_per_m2": -3.24, "asymmetry": 0.02}, "Cu": {"Vzz_1e21_V_per_m2": 7.17, "asymmetry": 0.16, "Vzz_axis": "along a", "isotope": "63Cu", "quadrupole_coupling_size_MHz": 38.1, "highest_NQR_line_MHz": 19.1}, "Zn1": {"Vzz_1e21_V_per_m2": 8.65, "asymmetry": 0.06, "isotope": "67Zn", "quadrupole_coupling_size_MHz": 25.5, "highest_NQR_line_MHz": 7.65}, "Zn2": {"Vzz_1e21_V_per_m2": 7.89, "asymmetry": 0.05, "isotope": "67Zn", "quadrupole_coupling_size_MHz": 23.3, "highest_NQR_line_MHz": 6.98}, "Zn3": {"Vzz_1e21_V_per_m2": 7.99, "asymmetry": 0.08, "isotope": "67Zn", "quadrupole_coupling_size_MHz": 23.6, "highest_NQR_line_MHz": 7.06}}}, "structure": {"cell": {"a": 3.543, "b": 4.36, "c": 7.585}, "sites": [["Y", "1a", 0, 0, 0], ["Y", "1b", 0, 0.5, 0.4837], ["Cu", "1c", 0.5, 0, 0.3256], ["Zn", "1c", 0.5, 0, 0.6567], ["Zn", "1d", 0.5, 0.5, 0.1587], ["Zn", "1d", 0.5, 0.5, 0.8235]], "relaxed_in": "r²SCAN", "starting_structure": "a calculated one from the Alexandria database"}, "ground_state": {"method": "r²SCAN", "program": "dft", "energy_above_hull_meV_per_atom": 19, "magnetic_order": "none"}, "notes_on_the_results": {"notes": ["By Löwdin's projections, Cu's d orbitals hold 9.73 electrons, and dxy + dx²−y² − (dxz + dyz)/2 − dz² is −0.02, with z along the axis of Vzz. These counts move charge from anions to cations, so they compare only between sites with like neighbours, and to about 0.03 electron. A positive imbalance makes Vzz more positive, but uneven p orbitals, which aren't counted, often outweigh it.", "At Y1, Y2, Zn1, Zn2 and Zn3, a coarser mesh of k-points may change the gradient by up to a quarter, or by 0.04 × 10²¹ V/m² where it is small."]}, "run_times": {"this_property": ["r²SCAN single point with electric field gradients (6 atoms, 3,328 k-points): 33 s on 16 vCPUs (AMD EPYC).", "r²SCAN single point with electric field gradients (6 atoms, 1,560 k-points): 51 s on 4 vCPUs (AMD EPYC).", "r²SCAN single point (6 atoms, 770 k-points): 52 s on 4 vCPUs (AMD EPYC).", "Together these used 16 vCPU-minutes."]}}